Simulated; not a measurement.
{"film": "amorphous InGaZnO₄ of low density (4.75 g/cm³)", "defect": "an oxygen vacancy", "method": "Plane-wave PAW DFT in VASP 6.6.1, with the potentials In_d, Ga_d_GW, Zn, O and H, at 450 eV, in a periodic amorphous cell of about 72 metal atoms, made self-consistent at the one k-point (¼, ¼, ¼). Each run begins with a rough one in PBEsol, which in a charged cell gives a BRMIX warning, as it starts from neutral atoms. Every run is a single point at a structure that r²SCAN relaxed in our DFT code, in a cell that a learned potential had quenched. A defect's structure is a minimum from a search about one site. It needn't be the lowest there, nor its charge the stable one. The cell has one defect for about 100 O, and a uniform background cancels any charge. Its O are matched to the perfect film's by the least movement, which also names any vacant site, and a distance from the defect is from the nearest of that site and its H. r²SCAN and LAK are meta-GGAs, and HSE06 is a screened hybrid. A shift is a core electron's binding energy, as XPS sees it, less its element's mean in the perfect cell. An initial-state shift has no hole, and is that of the depth of r²SCAN's 1s level, for the metals too. A shift with the hole comes from the cost in total energy of taking an electron from one atom's O 1s, In 3d, Ga 2p or Zn 2p shell and out of the cell, while the valence electrons relax, without spin, and the atoms and the other core electrons are held. That cost less the 1s level's depth is set against its mean over eight O, or two atoms of that metal, drawn at random from the perfect cell, and the difference is added to the initial-state shift. A defect's cell is aligned with the perfect one on the levels of the half of the atoms that lie furthest from the defect. The atoms described are any hydroxyl's O, the nearest metal to any H on metal and, where electrons are trapped, the nearby metal or pair of metals whose spheres gain most s electrons in r²SCAN. Beside an H, those must also match the metals that hold the electrons in our DFT code. If that leaves no O or no metal, the most changed one is added, which is that within 4 Å whose 1s level the defect moves most, up or down. In, Ga and Zn count as bonded to O within 2.65, 2.35 and 2.5 Å, and to H within 2.45, 2.2 and 2.25, and H to O within 1.3.", "film's_making": "The film is modelled by 8 cubic, periodic and stoichiometric cells of 168 atoms, with no surface and no hydrogen of their own. A learned potential cooled each from a melt, at 10 K/ps from 1,900 to 700 K, in a swollen box that it then released, which left it less dense, with wider voids. r²SCAN relaxed the cells to zero pressure, though a cube keeps a shear stress of about 1 GPa, and aged them: it put a vacancy (neutral, and +2) or a proton at each O, or a hydride beside each metal atom, relaxed, undid that and relaxed again, and kept any form that was over 0.04 eV lower with no O–O or metal–metal bond. A wider search can still find lower ones. A sputtered or ALD film isn't made so, and its structure may differ.", "known_errors": "An initial-state shift can have the wrong sign beside a defect: in our first 450 or so defects, r²SCAN's hole added 0.4 to 1.0 eV at a hydroxyl, and took 0.3 to 1.0 eV from a metal with trapped electrons, 0.2 ± 0.1 from a hydride's metal and 0.1 ± 0.2 from an O beside a vacancy. Beside a charged defect that was alone, with no free carriers, the shifts would be roughly 0.2 eV higher for each positive charge and lower for each negative one, which can be 100% of them, and that isn't added. The few drawn atoms leave the zero of the shifts with a hole unsure by about 0.04 eV, or 8% of a shift of 0.5 eV. In five defects' cells, a cutoff of 600 eV or four k-points moved r²SCAN's shifts by at most 0.01 eV, or 2% of their mean size. Between gases, such shifts were within about 5% of those of PySCF with all electrons, though each metal had only two or three gases. No larger cell was tried, and no second code has repeated a film.", "lab_check": "Against hydroxyls' measured O 1s shifts in eight crystalline hydroxides and oxyhydroxides, r²SCAN's were 14% (0.16 eV) off on average, mostly too small, which passes our bar of 25%. LAK's and HSE06's were 12% off. In amorphous InGaZnO₄, ZnGa₂O₄ and ZnAl₂O₄, seven separations of O 1s from a metal's line, less the same in that metal's own oxide, were 92% (0.23 eV) off in r²SCAN, which misses that bar, though the sources themselves scatter by 0.1 to 0.3 eV. The shifts of metal–metal bonds in GaSe and InSe had the right sign and were 33% too small, but are too few for a test. No shift at a vacancy or a hydride was checked.", "series": "XPS shifts: oxygen vacancies in amorphous InGaZnO₄ of low density (4.75 g/cm³)", "cell": {"name": "cell 6, site 152", "atoms_with_no_defect": "In24 Ga24 Zn24 O96", "side_Å": 13.84, "film's_density_g/cm³": 4.75}, "charge": "+2", "metals_about_the_vacant_site_in_the_perfect_film": "InGa", "atoms_within_4_Å_of_the_defect_or_described_below,_by_their_numbers_in_this_cell,_xyz_in_Å": "the vacant site: 0.00 0.00 0.00; O 152: 1.43 0.20 1.80; In 19: -0.93 -2.18 0.53; Ga 33: -0.44 1.72 -1.69; O 157: 1.12 1.01 -1.96; O 97: -0.66 -2.48 -1.49; In 10: 2.45 -1.40 0.94; O 137: 1.99 -1.66 -1.47; O 89: -2.15 1.21 -1.95; O 100: 0.90 -2.84 1.09; Ga 43: 1.51 -0.48 -2.90; Zn 62: 1.75 2.06 1.91; O 155: -0.53 3.42 -1.14; Zn 70: 0.82 -0.41 3.55; O 126: -1.99 -2.48 2.26", "about_this_form": ["The perfect film here is a lower form of the cell, to which the search for this defect led, though the drawn atoms are the first form's.", "The film doesn't go back once this defect is undone, so its changes include a lasting rearrangement."], "atoms": [{"line": "O 1s of atom 89", "is": "the most changed O within 4 Å", "neighbours_(and_how_many_O_each_metal_has)": "Ga at 1.81 Å (3 O), Ga at 1.91 Å (4 O), In at 2.22 Å (5 O)", "from_the_defect_Å": 3.14, "in_the_perfect_film": "Ga at 1.87 Å (4 O), Ga at 1.89 Å (4 O), In at 2.13 Å (5 O)", "moved_from_there_Å": 0.22, "initial-state_shift_in_r²SCAN_eV": 0.96, "of_which_the_change_from_the_perfect_film_eV": 0.9, "shift_with_the_hole_eV": {"r²SCAN": 1.11, "LAK": 1.14, "HSE06": 1.21}}, {"line": "Ga 2p of atom 33", "is": "the most changed metal within 4 Å", "neighbours": "O at 1.73, 1.79 and 1.81 Å; nearest metal Ga at 2.96 Å", "from_the_defect_Å": 2.45, "in_the_perfect_film": "O at 1.78, 1.85, 1.87 and 1.93 Å; nearest metal In at 3.01 Å", "moved_from_there_Å": 0.74, "initial-state_shift_in_r²SCAN_eV": 1.0, "of_which_the_change_from_the_perfect_film_eV": 1.2, "shift_with_the_hole_eV": {"r²SCAN": 1.05, "LAK": 1.01, "HSE06": 1.19}}], "other_atoms_within_4_Å": {"columns": "the atom (and its neighbours), its distance from the defect in Å, its initial-state shift in r²SCAN, and the change in that from the perfect film, in eV", "rows": ["O 152 (InZn2) 2.31 0.46 0.37", "In 19 (4 O, was 5 O) 2.43 1.19 1.02", "O 157 (Ga2, was InGa2) 2.48 0.30 -0.01", "O 97 (InGaZn) 2.97 0.45 0.49", "In 10 (5 O, was 4 O) 2.97 0.26 0.09", "O 137 (In2GaZn, was InGaZn) 2.98 0.48 0.39", "O 100 (In2GaZn) 3.17 0.42 0.30", "Ga 43 (4 O) 3.30 0.33 -0.34", "Zn 62 (3 O) 3.31 0.62 0.31", "O 155 (In2Ga) 3.64 0.43 0.78", "Zn 70 (4 O) 3.67 -0.09 -0.13", "O 126 (InGa2) 3.90 0.39 0.29"]}, "initial-state_shifts_in_r²SCAN_of_the_cell's_95_O": {"mean_change_from_the_perfect_film_of_the_8_within_4_Å_eV": 0.44, "greatest_eV": {"here": 1.63, "at_the_same_sites_in_the_perfect_film": 1.79}, "number_over_+0.8_eV": {"here": 3, "at_the_same_sites_in_the_perfect_film": 4}}, "rough_addition_to_the_shifts_beside_the_defect_if_it_were_alone,_with_no_background_or_free_carriers,_as_a_point_charge_in_the_film's_calculated_static_permittivity_eV": 0.6, "mean_seconds_for_one_hole_on_16_vCPUs,_with_the_last_two_starting_from_r²SCAN's_orbitals": {"the start in PBEsol": 286, "r²SCAN": 525, "LAK": 600, "HSE06": 2759}, "run_times": ["r²SCAN ground state, with core levels and field gradients, in VASP, 2 runs (167 to 168 atoms): 736 to 936 s each on 16 vCPUs (AMD EPYC, Intel Xeon).", "single points with a core hole in r²SCAN, then LAK, then HSE06, in VASP, 2 runs (167 atoms): 3,420 to 4,921 s each on 16 vCPUs (AMD EPYC).", "LAK ground state, with core levels and field gradients, in VASP (167 atoms): 1,307 s on 16 vCPUs (AMD EPYC).", "HSE06 ground state, with core levels and field gradients, in VASP (167 atoms): 5,047 s on 16 vCPUs (AMD EPYC)."]}